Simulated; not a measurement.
{"formula": "Sr2Ca2As2O", "space_group": "I4/mmm", "property": "quasiparticle band gap", "method": {"name": "G₀W₀ from r²SCAN, without phonons or spin–orbit coupling, but for the values that name the coupling", "program": "dft", "known_error": "In our tests on 25 oxides such as SnO₂, CaO and LaAlO₃, G₀W₀ from r²SCAN missed 12 measured band gaps by 0.4 eV on average, either way, and lay 0.3 above 13 edges of absorption."}, "notes": ["For the gap with spin–orbit coupling, each band edge is moved as the coupling moves it in r²SCAN.", "The DFT code gives the quasiparticle levels, and our own scripts extrapolate them in plane waves and k-points and interpolate them onto a denser mesh of k-points.", "Coordinates of k are in the reciprocal axes of the conventional cell."], "caution": "Some of these results are doubtful; see the notes after them.", "structure": {"cell": {"a": 4.6, "c": 16.058}, "sites": [["Sr", "4e", 0, 0, 0.1702], ["Ca", "4c", 0, 0.5, 0], ["As", "4e", 0, 0, 0.3682], ["O", "2a", 0, 0, 0]], "relaxed_in": "r²SCAN+rVV10", "starting_structure": "a calculated one, made by putting other elements into a structure from the Materials Project or the Crystallography Open Database and relaxing it with the learned potential PET-OMat"}, "values": {"band_gap_eV": 2.3, "gap_type": "indirect, but nearly direct", "valence_top_at": "Γ", "conduction_bottom_at": "zone-boundary point k = (0, 0, 1)", "least_direct_gap_eV": 2.33, "least_direct_gap_at": "zone-boundary point k = (0, 0, 1)", "numerical_error_eV": 0.06, "quasiparticle_weight_at_valence_top": 0.77, "quasiparticle_weight_at_conduction_bottom": 0.79, "gap_between_the_same_states_in_r²SCAN_eV": 1.46, "gap_between_the_same_states_with_bare_exchange_eV": 6.8, "band_gap_with_spin_orbit_eV": 2.21, "least_direct_gap_with_spin_orbit_eV": 2.24}, "ground_state": {"method": "r²SCAN+rVV10", "program": "dft", "energy_above_hull_meV_per_atom": 0, "band_gap_eV": 1.43, "magnetic_order": "none"}, "notes_on_the_results": {"notes": ["G₀W₀ starts from r²SCAN without rVV10, whose gap on this structure is 1.46 eV.", "Other k-points, in another valley or along a flat band, lie so near an edge in energy that whether the gap is direct is too close to tell. Taken at face value, the valence band is 0.02 eV lower at a point near k = (0, 0, 0.67) than at Γ.", "In r²SCAN+rVV10 the valence-band top is at the zone-boundary point k = (0, 0, 1), where G₀W₀'s band is too near its own top to tell which is higher.", "On 72 k-points, with the screening and the empty bands cut off at 100 eV, G₀W₀'s gap is an unconverged 2.09 eV. Extrapolating the mesh, from 32 and 72 points, changes that by +0.01 eV. Extrapolating the basis, by runs with harder PAW files and cutoffs of up to 260 eV on a coarser mesh, and by a remainder that is fitted to higher cutoffs in small cells, changes it by +0.20 eV. The numerical error is about ±0.06 eV, mostly from the basis."]}, "run_times": {"this_property": ["G₀W₀@r²SCAN quasiparticle energies with their ground state, 5 runs (7 atoms): from 8 s (2×2×2 k-mesh, 424 bands, 100 eV screening cutoff) to 28 s (72 k-points, 424 bands, 100 eV screening cutoff) on 4 vCPUs (AMD EPYC), summing to 86 s.", "G₀W₀@r²SCAN quasiparticle energies with their ground state (7 atoms, 2×2×2 k-mesh, 1,655 bands, 260 eV screening cutoff): 23 s on 16 vCPUs (AMD EPYC).", "r²SCAN+rVV10 single point with band energies (7 atoms, 75 k-points, bands at 14 k-points): 6 s on 4 vCPUs (AMD EPYC).", "r²SCAN single point, 2 runs (7 atoms): 7 s (75 k-points) and 9 s (243 k-points) on 4 vCPUs (AMD EPYC).", "r²SCAN single point with band energies, 6 runs (7 atoms, 75 k-points): from 5 s (bands at 6 k-points) to 16 s (bands at 55 k-points) on 4 vCPUs (AMD EPYC), summing to 50 s.", "r²SCAN+SOC single point with band energies (7 atoms, 75 k-points, with a search for the band edges over many further k-points): 9 s on 16 vCPUs (AMD EPYC).", "Together these used 19 vCPU-minutes."]}}